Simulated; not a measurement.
{"step": "Ru(CH3)Cp(CO)2* + O* → Ru(CH3)Cp(CO)* + CO2*", "covered_by": "O*, 16 in the cell, or 10.1 a nm²", "abbreviations": {"Cp": "cyclopentadienyl, C5H5"}, "face": "Ru(0001)", "about": "Part of a network of reactions for the thermal atomic layer deposition of Ru on itself. The slab was cut from the crystal at rev-vdW-DF2's lattice (a = 2.711, c = 4.276 Å), and is 6.4 Å thick, with its lowest 50% of atoms held. In rev-vdW-DF2's tests of this slab with Cl, CO and an adatom, a finer k-mesh than the energies' moved an energy of adsorption by up to 0.01 eV (0.5%), a wider cell (where the site was the same) by 0.01 eV (0.6%), and more held layers by 0.07 eV (3.3%), where the percentages are of those energies' mean size.", "method": "Plane-wave PAW DFT in our DFT code. rev-vdW-DF2 made the structures and vibrations, from starts that learned potentials proposed, and r²SCAN+rVV10, optB88-vdW and RPBE are single points on those structures. optB88-vdW is close kin to rev-vdW-DF2, so their agreement shows little. RPBE has no dispersion, so it binds large fragments too weakly, to the slab and to each other. A star marks what is adsorbed. Energies are electronic, with no zero-point energy unless they say so. PET-MAD ran with D3 dispersion. The slab is Ru100, with its lowest 50 atoms held, in a cell of 1.59 nm² by 27.5 Å, with a dipole correction. Its k-mesh is 2×2 shifted for structures and 3×3 shifted for energies, which are extrapolated from a Gaussian smearing of 0.2 eV. Each energy had a search for lower electronic states. rev-vdW-DF2's also tested for a magnet, and the other methods have spin only where it found one. In a bond or a structure the slab's atoms are marked (s) and the layer's (l), and z is from the slab's highest atom under the layer alone. Atoms count as bonded within 1.22 times the sum of their covalent radii plus 0.1 Å, and hollows of different stacking aren't told apart. Wavenumbers are with the slab held still, so by the reduced mass the stretch of a bond to one of its atoms is too low, by up to about half where that atom is much the lighter. The layer is held still too, so the stretch of a heavy atom's bond to one of its light atoms can be several times too low. The layer's copies are spectators, and whatever the equation names is added to them. Every structure has that same count, which stay whole on the slab but are arranged anew, and its energy is taken against the layer alone, as its own search arranged it, which needn't be the lowest way. What is added can squeeze the spectators into the rest of a small cell, which can cost more than on a wide face at this coverage. Only a metal atom that is added, bare or in a complex, may bond to spectators, and not if one of its ligands is their like. Any other bond to one counts as another species, and so as another step. Whether such a layer would form, or last at a process's temperature, isn't tested here. Each reactant and product is at its lowest found, in a cell of its own with the whole layer. But Ru(CH3)Cp(CO)2* was sought by landing the free molecule, so a lower form may lie behind a barrier. A path may pass through such a form, and the values still count from the given one.", "the_layer_alone_in_rev-vdW-DF2": {"copies_by_their_bonds": {"O to 3 Ru": 16}}, "search": "The learned potential PET-MAD began 18 scans and 40 guesses with the bonds half made, tried tops in 32 further arrangements of the spectators, and refined the lowest. DFT tried 2 of its lowest paths, and a lower one may exist. Moves between sites, of the spectators too, are taken to be faster than the step.", "known_errors": ["Against 15 barriers of small molecules on Ru, Rh, Ir and NiAl, derived from measurements (three are those of functionals that match molecular beams, one of them RPBE), the mean absolute error was 0.41 eV (46% of the mean size) in rev-vdW-DF2, 0.50 (55%) in r²SCAN+rVV10, 0.35 (39%) in optB88-vdW and 0.16 (18%) in RPBE. On average rev-vdW-DF2 put the 7 from the gas 0.56 eV (77%) too low, the 5 splittings on the surface 0.29 eV (31%) too low and the 3 recombinations 0.28 eV (22%) too high. In rev-vdW-DF2, 29 differences between them of over 0.2 eV (0.87 on average) were 58% off, and 86% had the right sign. So rev-vdW-DF2 missed our pass mark (0.2 eV and 25%, with differences under 50% off and 85% right in sign). RPBE met it. Trends between faces are barely tested. No measured case had a halogen, a precursor or a large ligand, or was on Mo or a silicide.", "In all 26 whole reactions that were checked against tabulated enthalpies (of metal halides, carbonyls and RuO₄), all four methods put the way from the gaseous precursor to the film too far uphill, by a mean 1.6 to 1.9 eV a molecule (47% to 57% of the mean size). Their spread doesn't show this error, and how it's shared among the steps is unknown.", "That check is of clean faces. Among spectators only two values were checked, water's binding among O on Ru and CO's barrier to burning among O on Rh (with 0.44 of a layer, against the measured 0.5), and the mean absolute error was 0.18 eV (20% of the mean size) in rev-vdW-DF2, 0.33 (37%) in r²SCAN+rVV10, 0.18 (21%) in optB88-vdW and 0.27 (30%) in RPBE. These are too few for a pass.", "A lower arrangement may exist. A fragment that is no step's reactant has seldom had such a start.", "Of 161 random states and tops on covered faces, a search twice as long from another seed found one lower by over 0.1 eV for 29 (18%), by 1.12 eV at most, and only a higher one for 25. It found one for 1 of the 2 that had none.", "In 14 random cases with no spin in the narrower cells, VASP's r²SCAN+rVV10 gave the saddles' heights over their two ends within 0.008 eV of this program's on average (1.0% of their mean size), and 0.04 eV at worst."], "outcome": "The top is a saddle that was converged on DFT's forces, with a negative curvature along its mode. DFT relaxations from its two sides gave the structures before and after it. Those could stop at 0.05 eV/Å, so either may be a shelf and no true minimum. It's the highest point of a path of several stages, not all of which DFT followed.", "top_above_the_reactants_eV": {"covered": {"rev-vdW-DF2": 1.76, "r²SCAN+rVV10": 2.17, "optB88-vdW": 1.48, "RPBE": 0.85, "range": "1.32 eV, 84% of their mean size (0.69 eV without RPBE)"}, "clean": {"rev-vdW-DF2": 1.76, "r²SCAN+rVV10": 1.94, "optB88-vdW": 1.7, "RPBE": 1.81}}, "rates": {"about": "By transition-state theory, at kT/h over the highest in free energy of the top and the two sides, with no tunnelling, diffusion or count of equivalent paths. Where two fragments meet, a constant is per site, and is to be multiplied by both coverages. The adsorbate's atoms vibrate harmonically on a rigid slab, with imaginary modes and those under 50 cm⁻¹ raised to that, which understates the entropy of what is loosely bound. They leave out the layer's own vibrations and the entropy of its arrangements. The products apart have no energy here, so no rise to them is counted.", "°C": [200, 300, 400], "forward": {"rev-vdW-DF2_zero_point_change_to_the_top_eV": 0.0, "rev-vdW-DF2_prefactor_over_the_top_at_300_°C_per_s": "1.4e+14", "log10_rate_constant_per_s": {"rev-vdW-DF2": [-4.7, -1.4, 1.0], "r²SCAN+rVV10": [-9.1, -5.0, -2.1], "optB88-vdW": [-1.7, 1.1, 3.1], "RPBE": [5.0, 6.6, 7.8], "range": [14.1, 11.6, 9.9], "range_without_RPBE": [7.4, 6.1, 5.2]}}}, "in_rev-vdW-DF2": {"apart": {"Ru(CH3)Cp(CO)2*": "Ru to 3 Ru; C to 1 Ru; C to 3 Ru; O to 1 Ru", "O*": "O to 3 Ru"}, "along_the_path": {"before": {"eV_against_the_top_on_the_structures_mesh": -0.77, "parting_Ru1–C18_Å": 1.88, "forming_C18–O20_Å": 3.65, "bonded": "O to 3 Ru"}, "top": {"eV_against_the_top_on_the_structures_mesh": 0.0, "parting_Ru1–C18_Å": 2.02, "forming_C18–O20_Å": 1.92, "bonded": "O to 3 Ru; Ru to a spectator's O"}, "after": {"eV_against_the_top_on_the_structures_mesh": -0.41, "parting_Ru1–C18_Å": 2.16, "forming_C18–O20_Å": 1.35, "bonded": "O to 3 Ru; Ru to a spectator's O"}}, "at_the_top": {"bonds_to_the_slab_Å": {"O20–Ru(s)": [2.02, 2.08, 2.08]}, "own_bonds_Å": {"Ru1–C2": 2.22, "Ru1–C6": 2.2, "Ru1–C8": 2.29, "C6–C8": 1.43, "Ru1–C10": 2.37, "C8–C10": 1.43, "Ru1–C12": 2.29, "C10–C12": 1.42, "Ru1–C14": 2.19, "C6–C14": 1.44, "C12–C14": 1.44, "Ru1–C16": 1.86, "C16–O17": 1.15, "Ru1–C18": 2.02, "C18–O19": 1.16}, "bader_charge_e": 0.24, "bader_charges_e": {"Ru1": 0.97, "C2": -0.17, "C6": -0.09, "C8": -0.08, "C10": -0.07, "C12": -0.08, "C14": -0.09, "C16": 1.0, "O17": -1.08, "C18": 1.09, "O19": -1.09, "O20": -0.82}, "work_function_eV": {"the_layer_alone": 6.42, "with_it": 4.46}, "wavenumbers_cm-1": "115i 42 48 52 58 75 100 116 129 169 186 202 251 268 294 318 342 362 386 411 421 458 511 528 554 568 570 579 798 810 813 818 831 857 871 922 941 996 999 1046 1056 1107 1175 1249 1337 1344 1406 1408 1412 1422 1946 2026 2970 3080 3108 3126 3139 3146 3151 3158", "to_the_nearest_spectators_Å": ["Ru1–O(l) 2.27", "H11–O(l) 2.11", "H5–O(l) 2.15"], "structure_Å": "Ru1 0.00 0.00 3.65; C2 -2.19 -0.26 3.39; H3 -2.70 -0.27 4.36; H4 -2.40 -1.18 2.83; H5 -2.45 0.63 2.80; C6 1.18 0.86 5.30; H7 1.80 0.24 5.93; C8 1.60 1.57 4.12; H9 2.59 1.55 3.67; C10 0.50 2.32 3.63; H11 0.51 2.96 2.75; C12 -0.63 2.05 4.45; H13 -1.63 2.45 4.31; C14 -0.22 1.16 5.50; H15 -0.84 0.80 6.32; C16 -0.55 -1.59 4.44; O17 -0.86 -2.56 4.99; C18 1.49 -1.24 3.10; O19 2.46 -1.75 3.47; O20 1.11 -1.94 1.35; Ru(s) 2.46 -1.27 -0.07; Ru(s) -0.18 -1.13 0.03; Ru(s) 1.12 -3.45 -0.08; O(l) -0.27 0.36 1.43; O(l) 1.02 4.28 1.19; O(l) -2.86 1.95 1.16"}}, "notes": ["Some of the clean face's values are from a cell of another width.", "The two faces' tops are bound in unlike ways, so their difference includes a change of path."], "doubts": ["Some of these results are doubtful; see the notes after them."], "notes_on_the_results": {"doubts": ["On PET-MAD 16 of 112 starts of Ru(CH3)Cp(CO)2* on the clean face broke up, so it may split as it lands. Its state is only the lowest that stayed whole.", "Past the top the new bond has formed, but the products are still joined. DFT didn't follow the rest of the way, so the barrier may be too low."]}, "run_times": ["a search for a fragment's layers with the learned potential PET-MAD (137 atoms): 3,325 s on 16 vCPUs (AMD EPYC).", "anneals by molecular dynamics, and relaxations with a learned potential, and not DFT (116 atoms): 103 s on one shared H100.", "relaxations with a learned potential, and not DFT (116 atoms): 1 s on one shared H100.", "rev-vdW-DF2 relaxation of a slab in our DFT code, 4 runs (116 atoms): 72 to 121 s each on 16 vCPUs (AMD EPYC).", "rev-vdW-DF2 single point on a slab in our DFT code, with a search for lower electronic states, 3 runs (116 atoms): 77 to 1,006 s each on 16 vCPUs (AMD EPYC).", "a search for a fragment's poses with the learned potential PET-MAD (119 atoms): 1,992 s on 16 vCPUs (Intel Xeon).", "a search for a step's saddles with the learned potential PET-MAD, 2 runs (120 to 136 atoms): 2,861 to 4,407 s each on 16 vCPUs (AMD EPYC, Intel Xeon).", "a search for a fragment's poses among spectators with the learned potential PET-MAD (135 atoms): 1,080 s on 16 vCPUs (AMD EPYC).", "rev-vdW-DF2 search for a saddle and its ends in our DFT code, with the learned potential PET-MAD choosing the steps (136 atoms): 23,156 s on 16 vCPUs (Intel Xeon).", "r²SCAN+rVV10 single point on a slab in our DFT code, with a search for lower electronic states, 2 runs (116 to 136 atoms): 572 to 1,199 s each on 16 vCPUs (AMD EPYC, Intel Xeon).", "optB88-vdW single point on a slab in our DFT code, with a search for lower electronic states, 2 runs (116 to 136 atoms): 109 to 343 s each on 16 vCPUs (AMD EPYC, Intel Xeon).", "RPBE single point on a slab in our DFT code, with a search for lower electronic states, 2 runs (116 to 136 atoms): 77 to 122 s each on 16 vCPUs (AMD EPYC).", "a run of our DFT code that needed more memory (136 atoms): 1,025 s on 16 vCPUs (Intel Xeon).", "rev-vdW-DF2 single point on a slab in our DFT code, with a search for lower electronic states (136 atoms): 462 s on 32 vCPUs (AMD EPYC).", "rev-vdW-DF2 force constants of an adsorbate by finite differences in our DFT code, 4 runs (136 atoms): 1,017 to 1,793 s each on 16 vCPUs (AMD EPYC, Intel Xeon)."]}